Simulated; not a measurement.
{"formula": "Sc4CoCu", "space_group": "P4/mmm", "property": "magnetocrystalline anisotropy and orbital moments", "method": {"name": "r²SCAN with spin–orbit coupling, in the projected form, by second variation, summed by tetrahedra", "program": "dft", "known_error": "On 20 ferromagnetic metals in our tests, given their measured structures and orders, it had the measured easy direction for 16 and the anisotropy constant within a factor of two for 10, but another order can reverse its sign. r²SCAN has no unique form for spins that can tilt. On 60 random magnets with small cells, in the DFT code but with smearing, older PAW data and coarser k-meshes, the spin–orbit part in its multicollinear form, which we trust less, differed from the projected form's by a median of 21%, and had the other sign for 6. In the projected form, second variation came within 10% of self-consistent runs for 56 of the 58 of those that had both."}, "notes": ["The anisotropy is for 0 K, and includes the dipolar energy. We haven't tested the orbital moments against measurements.", "An element's sites are numbered as they come in the structure.", "The remaining notes are on the crystal's structure and ground state.", "r²SCAN puts the magnetic metals Cr, Fe and Co too low in energy beside many of their compounds, so one that has been made can seem unstable, most of all where that element is among its competing phases.", "r²SCAN can give a metal moments that are too large, or that the real one lacks, and can choose the wrong order."], "values": {"anisotropy_constant_MJ_per_m3": -0.058, "anisotropy_energy_meV_per_magnetic_atom": -0.043, "easy_plane_at_right_angles_to": "c", "direction_is_clear_of_the_k_point_error": true, "orbital_moments_μB": {"spins along c": {"Sc2": -0.005, "Co": 0.046}, "spins along a": {"Sc2": -0.004, "Co": 0.049}}}, "structure": {"cell": {"a": 3.196, "c": 11.497}, "sites": [["Sc", "2g", 0, 0, 0.36], ["Sc", "2h", 0.5, 0.5, 0.1316], ["Co", "1a", 0, 0, 0], ["Cu", "1d", 0.5, 0.5, 0.5]], "relaxed_in": "r²SCAN", "starting_structure": "a calculated one from the Alexandria database"}, "ground_state": {"method": "r²SCAN", "program": "dft", "energy_above_hull_meV_per_atom": 20, "magnetic_order": "antiferromagnetic"}, "notes_on_the_results": {"notes": ["In the calculated order, spins are parallel out to 10.11 Å, and opposed in all of the Co–Co pairs at 11.50 Å and in none at 11.52 Å. The real crystal's pattern can be another.", "Spin–orbit coupling is added to the collinear state by second variation. In r²SCAN the spin moments within atomic spheres are Sc1 ±0.07, Sc2 ±0.13, Co ±1.42 μB.", "The spins lie in the plane at right angles to c. Along c they cost 0.043 meV per magnetic atom more, so K = −0.058 MJ/m³.", "In meV per magnetic atom, the energy along a less that along c is made of −0.0319 from spin–orbit coupling in second variation with smearing, +0.0000 from removing the smearing and −0.0108 from the dipolar fields between the atoms (without a sample's shape). Half the change in each element's spin–orbit energy is Sc +0.0004, Co −0.0293, Cu −0.0030. That splits what two elements cause together equally between them, and would add up to the first part if second order were exact.", "Orbital moments are means over a site's atoms, projected on orthogonalised (Löwdin) atomic orbitals, in second variation, and positive where parallel to the atom's spin.", "The dipolar part is summed over the spin density of the run without spin–orbit coupling. It leaves out each atom's field on itself, taking an atom to be all the points that lie nearest to it. With touching spheres as the atoms, it would be −0.0114 meV per magnetic atom, in place of −0.0108.", "In its projected form, r²SCAN sees the spin density only along the direction that is being tested, so a tilt of the spins away from that direction has no exchange field.", "The finest k-mesh has 1,296 points. The directions' energies are summed on it by tetrahedra, which have no smearing but converge more slowly with the k-mesh. The density, the spin and orbital moments and the elements' shares have a Gaussian smearing of 0.1 eV. The PAW data and the cutoff, of 561 eV, are the defaults of the DFT code."]}, "run_times": {"this_property": ["r²SCAN single point (12 atoms, 162 k-points, spin-polarised): 2.2 min on 4 vCPUs (Intel Xeon).", "NumPy and SciPy, dipolar sum over the spin density: 22 s on 4 vCPUs (Intel Xeon).", "r²SCAN single point with force-theorem magnetic anisotropy, continued from the converged state, 2 runs (12 atoms, 162 k-points, spin-polarised): 5.0 min and 16 min (1,296-point k-mesh for the non-self-consistent bands) on 4 vCPUs (Intel Xeon).", "Together these used 93 vCPU-minutes."]}}